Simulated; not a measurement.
{"formula": "La2Pd2SnP", "space_group": "P-6m2", "property": "orbital make-up of the electronic states", "method": {"name": "r²SCAN, with Löwdin's projections of the states", "program": "our DFT code", "known_error": "In our tests on 61 crystals, our DFT code and VASP agreed within 0.05 eV on a centre and 1 point on a share nine times in ten, but another choice of orbitals often changes a share by 10 to 60% of itself, and typically moves a centre by 0.1 eV, or by 0.3 for an early metal's d and 0.7 for a metal's p."}, "notes": ["Our DFT code projects the states on free atoms' orbitals, made orthogonal by Löwdin's method, and our own script averages over energy, so counts and shares are approximate.", "A shell's centre is the mean energy of the middle 80% of its filled states, over all its element's atoms, and its marks are the means around their 10% and 90% points. Its count includes its share of the bonds, so a formally empty shell has one too.", "Energies are from the Fermi level, and states are counted down to −12 eV, or −17 for La 5d, Sn 5s, Sn 5p and P 3p. A shell may have gaps between its marks, so its centre is a mean and needn't be a level. Weight in a distant band can pull a mark far out, and the centre too.", "Densities of states are of both spins, and are converged to about 5%, except beside narrow peaks and in dips. Those at the Fermi level are averaged over about 0.1 eV, so beside a steep edge they take in its tail.", "The rest of the states lies in shells that aren't named, such as most elements' outer s, or in no orbital, as between the atoms. Most metals' empty p shells aren't projected on, so their neighbours' counts and shares take in part of that weight.", "The d shell of La is wide enough to take in part of the neighbours' states, so its weight in the filled states and at the Fermi level can be too high.", "The f shell of La is empty in the free atom, so its count is mixed in from other states, and its weight in the filled states and at the Fermi level depends much on the projection.", "These states are calculated without spin–orbit coupling, which would split Sn 5p."], "structure": {"cell": {"a": 4.439, "c": 8.354}, "sites": [["La", "2g", 0, 0, 0.2303], ["Pd", "1c", "1/3", "2/3", 0], ["Pd", "1f", "2/3", "1/3", 0.5], ["Sn", "1d", "1/3", "2/3", 0.5], ["P", "1e", "2/3", "1/3", 0]], "relaxed_in": "r²SCAN", "starting_structure": "a calculated one from the Open Quantum Materials Database"}, "values": {"filled_shells": {"La 5d": {"electrons_per_atom": 1.9, "centre_eV": -2.42, "lower_mark_eV": null, "upper_mark_eV": -0.3}, "La 4f": {"electrons_per_atom": 0.2, "centre_eV": -1.67, "lower_mark_eV": -4.4, "upper_mark_eV": -0.3}, "Pd 4d": {"electrons_per_atom": 9.3, "centre_eV": -3.13, "lower_mark_eV": -4.3, "upper_mark_eV": -1.8}, "Sn 5s": {"electrons_per_atom": 1.3, "centre_eV": -7.4, "lower_mark_eV": -8.1, "upper_mark_eV": -3.5}, "Sn 5p": {"electrons_per_atom": 3.0, "centre_eV": -1.9, "lower_mark_eV": -4.0, "upper_mark_eV": -0.2}, "P 3p": {"electrons_per_atom": 3.8, "centre_eV": -2.94, "lower_mark_eV": -4.8, "upper_mark_eV": -0.9}}, "states_at_the_fermi_level_per_eV_per_atom": 0.41, "mean_states_per_eV_per_atom_in_ranges_from_the_fermi_level": {"−1.5 to 0 eV": 0.66, "−0.3 to 0 eV": 0.64, "0 to 0.3 eV": 0.21, "0 to 1.5 eV": 0.52}, "shares_at_the_fermi_level_percent": {"Sn 5p": 39, "La 5d": 29, "Pd 4d": 19, "La 4f": 4, "P 3p": 3, "Sn 5s": 1, "the rest": 5}, "states_at_the_fermi_level_per_eV_per_atom_of_its_element": {"La 5d": 0.35, "La 4f": 0.046, "Pd 4d": 0.24, "Sn 5s": 0.016, "Sn 5p": 0.96, "P 3p": 0.066}}, "ground_state": {"method": "r²SCAN", "program": "our DFT code", "energy_above_hull_meV_per_atom": 67, "magnetic_order": "none"}, "notes_on_the_results": {"notes": ["Part of La 5d lies far down, among the s bands, which pull its lower mark down to −6.8 eV, so that isn't given as a value.", "Within 1.5 eV of the Fermi level the density of states, per eV and atom and averaged over about 0.1 eV, is highest (1.13) at +0.95 eV. It stays above half of that from +0.63 to +1.18 eV. Within 1.5 eV of the Fermi level it is lowest (0.15) at +0.35 eV."]}, "run_times": {"this_property": ["Our DFT code, r²SCAN single point with density of states (6 atoms, 405 k-points, 2,312-point k-mesh for the density of states): 78 s on 4 vCPUs (Intel Xeon)."]}}